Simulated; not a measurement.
{"formula": "HfO2", "space_group": "P4_2/nmc", "property": "a calculation that gave no result", "of": {"calculation": "the study of a defect", "settings": {"put": "Eu", "on": "Hf", "light": true}}, "method": {"name": "the study of a defect, for the crystal as relaxed in r²SCAN", "program": "VASP 6.6.1"}, "notes": ["The remaining notes are on the crystal's structure and ground state.", "The gap in r²SCAN is typically 20 to 30% too narrow, by our tests."], "structure": {"origin_choice": 2, "cell": {"a": 3.577, "c": 5.203}, "sites": [["Hf", "2a", 0.75, 0.25, 0.75], ["O", "4d", 0.25, 0.25, 0.0539]], "relaxed_in": "r²SCAN", "starting_structure": "a calculated one from the Materials Project"}, "ground_state": {"method": "r²SCAN", "program": "our DFT code", "energy_above_hull_meV_per_atom": 48, "magnetic_order": "none"}, "notes_on_the_results": {"notes": ["It was stopped before it finished.", "The remaining notes are on the crystal's structure and ground state.", "The crystal lies 48 meV per atom above another structure of this formula, a measured one (COD 1528988) in space group P2_1/c."]}, "run_times": {"this_calculation": ["Our DFT code, r²SCAN single point (6 atoms, 150 k-points): 5 s on 4 vCPUs (AMD EPYC).", "Our DFT code, HSE06 single point with band energies (6 atoms, 72 k-points, bands at 3 k-points): 16 s on 16 vCPUs (AMD EPYC).", "Our DFT code, r²SCAN DFPT Γ-point phonons, permittivity and Born charges with their ground state (6 atoms, 150 k-points, further k-points of its own for the field's response): 28 s on 4 vCPUs (AMD EPYC).", "Our DFT code, r²SCAN single point with band energies (6 atoms, 256 k-points, bands at 4 k-points): 7 s on 4 vCPUs (AMD EPYC).", "pydefect, finite-size charge corrections, 37 runs: 2 to 5 s each on 4 vCPUs, summing to 91 s."]}}